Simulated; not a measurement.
{"formula": "TlLuGeSe3", "space_group": "P2_1/m", "property": "relaxed structure and formation energy", "method": {"name": "r²SCAN+rVV10", "program": "our DFT code"}, "notes": ["A learned potential took the relaxation's first steps, and DFT finished it. No distortion of lower symmetry was looked for, except any that an order of spins or orbitals brings, so the crystal may be unstable against one.", "The values with spin–orbit coupling rest on a further run, with no atom moved. All the others leave it out. In our tests on six compounds, our DFT code and VASP differed by 0.01 eV per atom on average in the coupling's effect on the formation energy.", "The hull is built from a list of measured and predicted phases of these elements, in the same method. Most of those were relaxed by a learned potential and then loosely by DFT, which in a few left the potential's cell as it was.", "Without spin–orbit coupling, which lowers free atoms of Tl, Pb, Bi and Po, the cohesive energy is too high.", "A label such as Se1 counts that element's sites, in the structure's order.", "Our list of phases has no other structure of this formula, so none was compared.", "Without spin–orbit coupling, a narrow gap in r²SCAN+rVV10 of a compound of Sb, Te, Hg or Tl can be too wide as well as too narrow."], "values": {"formation_energy_eV_per_atom": -1.082, "energy_above_hull_meV_per_atom": 26, "cohesive_energy_eV_per_atom": 4.27, "band_gap_eV": 1.06, "gap_is_direct": false, "least_direct_gap_eV": 1.37, "density_g_per_cm3": 6.84, "volume_Å3_per_atom": 27.89, "magnetic_order": "none", "formation_energy_with_spin_orbit_eV_per_atom": -1.055, "band_gap_with_spin_orbit_eV": 1.03, "least_direct_gap_with_spin_orbit_eV": 1.33, "dimensions_of_bonding": 3, "is_polar": false, "nearest_neighbours_Å": {"Ge–Se": 2.47, "Lu–Se": 2.76, "Tl–Se": 3.2}, "neighbours": {"Tl": "7 Se at 3.20 to 3.62 Å and 1 Ge at 3.34 Å", "Lu": "6 Se at 2.76 to 2.81 Å [LuSe₆ octahedron, angles 87 to 94°]", "Ge": "3 Se (1 at 2.47 and 2 at 2.60 Å), 2 Ge at 2.93 Å and 1 Tl at 3.34 Å", "Se1": "1 Ge at 2.47 Å, 2 Lu at 2.80 Å and 2 Tl at 3.41 Å", "Se2": "3 Lu (1 at 2.76 and 2 at 2.79 Å) and 2 Tl at 3.20 Å", "Se3": "2 Ge at 2.60 Å, 1 Lu at 2.81 Å and 3 Tl (1 at 3.37 and 2 at 3.62 Å)"}, "shortest_distances_of_other_pairs_Å": {"Lu–Ge": 3.67, "Tl–Lu": 3.93, "Tl–Tl": 3.93, "Lu–Lu": 3.93}, "lowest_mixture_of_other_formulas": [{"formula": "TlLuSe2", "space_group": "R-3m", "share_of_atoms": 0.667, "formation_energy_eV_per_atom": -1.541, "structure_is_from": "the Materials Project"}, {"formula": "GeSe", "space_group": "R-3m", "share_of_atoms": 0.333, "formation_energy_eV_per_atom": -0.242, "structure_is_from": "Alexandria"}], "energy_above_that_mixture_meV_per_atom": 26}, "structure": {"cell": {"a": 8.328, "b": 3.933, "c": 10.709, "beta": 107.44}, "sites": [["Tl", "2e", 0.2376, 0.25, 0.2793], ["Lu", "2e", 0.6373, 0.25, 0.1564], ["Ge", "2e", 0.1321, 0.25, 0.5569], ["Se", "2e", 0.1115, 0.25, 0.7823], ["Se", "2e", 0.6122, 0.25, 0.8931], ["Se", "2e", 0.6566, 0.25, 0.4232]], "relaxed_in": "r²SCAN+rVV10", "before_relaxation": {"source": "a calculated one from the Open Quantum Materials Database", "space_group": "P2_1/m", "cell": {"a": 8.509, "b": 3.984, "c": 10.892, "beta": 107.5}, "sites": [["Tl", "2e", 0.2356, 0.25, 0.2725], ["Lu", "2e", 0.637, 0.25, 0.1564], ["Ge", "2e", 0.1345, 0.25, 0.5599], ["Se", "2e", 0.1161, 0.25, 0.7854], ["Se", "2e", 0.6088, 0.25, 0.8939], ["Se", "2e", 0.6572, 0.25, 0.4206]]}}, "notes_on_the_results": {"notes": ["Through its 7 Se, Tl shares faces with 2 Tl and 1 Lu, edges with 2 Tl, 1 Lu and 1 Ge, and corners with 8 Lu and 6 Ge. Through its 6 Se, Lu shares a face with 1 Tl, edges with 1 Tl, 4 Lu and 2 Ge, and corners with 8 Tl. Through its 3 Se, Ge shares edges with 1 Tl and 2 Lu, and corners with 6 Tl and 2 Ge (Ge–Se–Ge 98°).", "The formation energy is relative to hcp Tl, hcp Lu (ferromagnetic in r²SCAN+rVV10, unlike the real metal; the moments lower that metal by about 25 meV per Lu atom), diamond Ge and trigonal Se.", "The GeSe in the mixture lies 29 meV per atom below a measured form, which is in space group Pnma (COD 1528768).", "No moments survive from a start with parallel spins.", "The band gap is indirect, from a point near k = (0.5, 0.1, −0.5) to a point near k = (0.2, 0, 0.17). The least direct gap lies at the zone-boundary point k = (0.5, 0, −0.5). Here k is in the reciprocal axes of the conventional cell."], "on_the_method": {"known_error": "On compounds with a large volume per atom in our tests, it missed measured formation enthalpies by 0.06 eV per atom and volumes by 1.7% on average. Its competing phases and elements may have used any of our builds. Put on one zero, their energies agreed within 0.13 meV per atom in nine of ten, but about one magnetic run in fifty ended in another state."}}, "run_times": {"relaxation_and_ground_state": ["The learned potential PET-MAD, first guess at the structure, which DFT may not use (12 atoms): 12 s on 4 vCPUs (AMD EPYC).", "Our DFT code, r²SCAN+rVV10 single point, 2 runs (12 atoms): 10 s (18 k-points) and 36 s (30 k-points, spin-polarised) on 4 vCPUs (Intel Xeon).", "Our DFT code, r²SCAN+rVV10 relaxation, 2 runs (12 atoms): 10 s (30 k-points, 10 steps) and 14 s (120 k-points, 2 steps) on 16 vCPUs.", "Our DFT code, r²SCAN+rVV10 single point with band energies, 2 runs (12 atoms, 30 k-points): 11 s (bands at 70 k-points) and 11 s (bands at 48 k-points) on 16 vCPUs (Intel Xeon).", "Our DFT code, r²SCAN+rVV10 single point with band energies, 2 runs (12 atoms, 30 k-points): 19 s (bands at 9 k-points) and 24 s (bands at 15 k-points) on 4 vCPUs (Intel Xeon).", "Our DFT code, r²SCAN+rVV10+SOC single point with band energies (12 atoms, 18 k-points, bands at 13 k-points): 23 s on 16 vCPUs (Intel Xeon).", "Together these used 25 vCPU-minutes."]}}